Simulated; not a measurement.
{"formula": "Sr2Ir2In3Sn", "space_group": "Cm", "property": "Bader charges", "method": {"name": "r²SCAN, with Bader's analysis of the density", "program": "our DFT code", "known_error": "In our tests on over 100 crystals, our DFT code's and VASP's mean charges of an element differed by 0.01 e in the median, and by about 0.3 e at most, in perchlorates, where our DFT code's match a calculation with all the electrons."}, "notes": ["Sites are numbered by element in the order of the structure's list, and are given only where an element's atoms differ by 0.05 e or more.", "A Bader charge is not an oxidation state: in a salt it's usually smaller, and in an alloy it also counts how the atoms share the space.", "Our own script averages the atoms' charges, and gives any maximum of the density on a bond between two like atoms of a non-metal or metalloid to those atoms.", "Electrons between the atoms, as in an electride, count as an atom's unless the density has a maximum there.", "The values leave out spin–orbit coupling."], "values": {"mean_charges_e": {"Sr": 1.37, "Ir": -1.54, "In": 0.1, "Sn": 0.05}, "charges_of_unlike_sites_e": {"In1": 0.07, "In2": 0.16, "In3": 0.07}, "mean_basin_volumes_Å3": {"Sr": 19.4, "Ir": 27.7, "In": 24.8, "Sn": 26.0}}, "structure": {"cell": {"a": 11.176, "b": 4.417, "c": 7.883, "beta": 90.48}, "sites": [["Sr", "2a", 0, 0, 0], ["Sr", "2a", 0.1194, 0, 0.5013], ["Ir", "2a", 0.2758, 0, 0.9915], ["Ir", "2a", 0.8404, 0, 0.5041], ["In", "2a", 0.3999, 0, 0.3008], ["In", "2a", 0.4061, 0, 0.6927], ["In", "2a", 0.7177, 0, 0.197], ["Sn", "2a", 0.7188, 0, 0.8039]], "relaxed_in": "r²SCAN", "starting_structure": "a calculated one from the Open Quantum Materials Database"}, "ground_state": {"method": "r²SCAN", "program": "our DFT code", "energy_above_hull_meV_per_atom": 0, "magnetic_order": "none"}, "run_times": {"this_property": ["Our DFT code, r²SCAN single point with Bader charges (8 atoms, 540 k-points): 29 s on 16 vCPUs (AMD EPYC)."]}}